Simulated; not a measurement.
{"formula": "Sr2TiO(PO4)2", "space_group": "Cc", "property": "effective masses", "method": {"name": "r²SCAN without spin–orbit coupling or phonons, as the bare bands' conductivity masses, averaged over each edge's carriers at 300 K", "program": "The DFT code and BoltzTraP2 26.3.1"}, "notes": ["A carrier's mass is the harmonic mean over directions.", "The distance to the next band is the least at one k-point, among the states within 0.1 eV of the edge.", "Values are capped at 50 mₑ. A heavier mass is only rough, and the interpolation's noise can make it far too light.", "Coordinates of k are in the reciprocal axes of the conventional cell.", "The remaining notes are on the crystal's structure and ground state.", "In a wide-gap oxide of Ti, V, Nb, Ta, Mo or W, the gap in r²SCAN is typically 0 to 15% below the measured edge of absorption, by our tests."], "caution": "Some of these results are doubtful; see the notes after them.", "values": {"electron_mass_mₑ": 3.6, "electron_masses_by_direction_mₑ": {"along [101]": 1.4, "at 5° from [10−1]": 8.5, "along b": "over 50"}, "electron_density_of_states_mass_mₑ": 5.6, "effective_density_of_conduction_states_at_300_K_per_cm3": 3.4e+20, "conduction_bottom_at": "zone-boundary point k = (0, 1, 0)", "distance_to_the_next_conduction_band_eV": 0.03, "hole_mass_mₑ": 5.8, "hole_masses_by_direction_mₑ": {"at 9° from a": 2.7, "at 9° from the normal to the ab plane": 11, "along b": 16}, "hole_density_of_states_mass_mₑ": 6.3, "effective_density_of_valence_states_at_300_K_per_cm3": 3.9e+20, "valence_top_at": "zone-boundary point k = (0, 1, 0)", "distance_to_the_next_valence_band_eV": 0.0}, "structure": {"cell": {"a": 7.376, "b": 15.866, "c": 6.767, "beta": 120.54}, "sites": [["Sr", "4a", -0.0018, 0.0444, -0.0021], ["Sr", "4a", 0, 0.3758, 0.5], ["Ti", "4a", 0.2342, 0.2474, 0.2357], ["P", "4a", -0.0007, 0.1626, 0.5003], ["P", "4a", -0.0006, 0.4236, 0.0001], ["O", "4a", 0.0017, 0.2075, 0.0037], ["O", "4a", 0.11, 0.1068, 0.7135], ["O", "4a", 0.1219, 0.3643, 0.214], ["O", "4a", 0.1563, 0.2224, 0.4769], ["O", "4a", 0.1628, 0.4769, 0.9858], ["O", "4a", 0.3371, 0.0233, 0.5168], ["O", "4a", 0.3433, 0.2771, 0.0221], ["O", "4a", 0.3774, 0.1349, 0.2853], ["O", "4a", 0.3889, 0.3935, 0.7876]], "relaxed_in": "r²SCAN", "starting_structure": "a calculated one from the Materials Project"}, "ground_state": {"method": "r²SCAN", "program": "dft", "energy_above_hull_meV_per_atom": 0, "magnetic_order": "none"}, "notes_on_the_results": {"notes": ["Electrons, whose edge lies at the zone-boundary point k = (0, 1, 0): 1.42 mₑ along [101], 8.47 at 5° from [10−1] and 230 along b, with a harmonic mean of 3.63. Their density-of-states mass, with all bands and valleys, is 5.64 mₑ. At the edge's own wavevector, the next band lies 0.23 eV higher. Among the states within 0.1 eV of the edge, that vertical distance falls to about 0.03 eV."], "on_the_method": {"known_error": "We have no test on bands as narrow as its electrons' and holes', whose masses depend strongly on the functional, and whose real carriers often hop as small polarons."}}, "run_times": {"this_property": ["r²SCAN single point with band energies, 5 runs (28 atoms, 36 k-points): from 19 s (bands at 56 k-points) to 66 s (bands at 320 k-points) on 16 vCPUs (AMD EPYC), summing to 3.7 min.", "BoltzTraP2, band interpolation and Boltzmann transport (28 atoms, 11 bands, 565 irreducible k-points): 8 s on 4 vCPUs (AMD EPYC).", "Together these used 60 vCPU-minutes."]}}